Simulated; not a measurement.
{"formula": "K2PaS3", "space_group": "C2/m", "property": "magnetic ordering temperature, exchange couplings and magnons", "method": {"name": "r²SCAN linear response, with a classical Monte Carlo", "program": "The DFT code and UppASD 6.0.2", "known_error": "Our tests had too few crystals with such spins to give its error."}, "notes": ["The spins are turned slightly, with all the electrons free to relax, and the energy is mapped on E = −Σ J e·e over pairs of unit vectors, so a positive J favours parallel spins.", "The response is on a k-mesh of 100 points, with 132 empty bands and a smearing of 0.05 eV.", "The Curie–Weiss temperature is much rougher than an ordering temperature, and can have the wrong sign where couplings compete.", "With the same couplings, quantum spins S would have mean-field and Curie–Weiss temperatures (S + 1)/S times as large as these classical ones.", "The remaining notes are on the crystal's structure and ground state.", "Few compounds of Pa have been made, so a missing competing phase is likelier than usual.", "A partly filled 5f shell has several states in r²SCAN, and a calculation can end in one that is up to 0.1 eV per atom above the lowest, with another gap and another ranking of the magnetic orders.", "r²SCAN puts the filled 5f levels of protactinium too high and the empty ones too low, so the real gap may be much wider than r²SCAN's.", "With spin–orbit coupling a gap in r²SCAN+rVV10 is usually too narrow, so it needn't be nearer the real one than the gap without.", "r²SCAN+rVV10 can choose the wrong magnetic order, or give one to a crystal that really has none."], "caution": "Some of these results are doubtful; see the notes after them.", "values": {"neel_temperature_K": null}, "structure": {"cell": {"a": 7.303, "b": 12.626, "c": 7.645, "beta": 108.71}, "sites": [["K", "2a", 0, 0, 0], ["K", "2d", 0, 0.5, 0.5], ["K", "4g", 0, 0.3449, 0], ["Pa", "4h", 0, 0.1678, 0.5], ["S", "4i", 0.2012, 0, 0.7082], ["S", "8j", 0.2431, 0.1853, 0.2885]], "relaxed_in": "r²SCAN+rVV10", "starting_structure": "a calculated one from the Alexandria database"}, "ground_state": {"method": "r²SCAN+rVV10", "program": "dft", "energy_above_hull_meV_per_atom": 0, "magnetic_order": "antiferromagnetic"}, "notes_on_the_results": {"notes": ["Because of the f moments of Pa, none of the figures below is given as a value.", "In this calculation it is an insulator. Its spins are Pa 1.00 μB, with what they induce around them. Spin–orbit coupling is left out, and the functional describes the f moments of Pa badly, so what follows may be far from the truth.", "The chief couplings in meV, each with the first atom's number of such neighbours and how their spins lie: Pa–Pa −1.06 (2 at 4.20 Å, opposed), −1.06 (1 at 4.24 Å, opposed), +0.05 (6 at 7.30 Å, parallel), +0.03 (2 at 7.65 Å, parallel).", "All of one atom's couplings add up to: Pa +3.49 meV. In such a sum each counts as positive where it favours this order. The model fades them out between 7 and 14 Å, and each sum is of the faded ones, though the chief couplings are given whole. In the model, parallel spins lie 3.1 meV per spin above this order, with the structure held.", "In the model this order is stable against every small turn, so no spiral, canting or other order lies lower.", "In a classical Monte Carlo (UppASD) it orders at 5.8 K, against 13 K in mean field. In one direction its order has next to no stiffness, since its layers or chains are hardly coupled or since couplings cancel, and a lone layer or chain of such spins never quite orders. So the Monte Carlo's figure is only an estimate: the temperature at which the order spreads across the finite sample that was simulated, or across one of its layers. Whether and where the real crystal orders would depend on its anisotropy and on quantum fluctuations, which are left out. The Curie–Weiss temperature is −11 K for these classical spins.", "Magnons, by UppASD's linear spin-wave theory without anisotropy: their band is 7.4 meV wide, and long waves travel at 3.2 km/s in the fastest direction. The long waves' speed in the slowest direction couldn't be settled.", "In our tests this response put near neighbours' couplings up to about 4 meV too far in favour of the order that it started from. With couplings as weak as these, that can decide whether the order is stable, and raise its temperature and its magnons' energies and speeds.", "The remaining notes are on the crystal's structure and ground state.", "The ground state's moments on protactinium are the spins alone, without the orbital moments that spin–orbit coupling brings. The real moments on protactinium, and their order, may be quite different, or they may vanish."]}, "run_times": {"this_property": ["r²SCAN single point (12 atoms, 45 k-points, spin-polarised, light settings): 37 s on 4 vCPUs (Intel Xeon).", "r²SCAN single point with exchange couplings (12 atoms, 100 k-points, spin-polarised): 6.3 min on 16 vCPUs (Intel Xeon).", "UppASD, classical Heisenberg Monte Carlo temperature scan with the model's ground state and spin waves (2 spins and 60 couplings per cell, supercells of some thousands of spins): 24 s on 16 vCPUs (Intel Xeon).", "Together these used 1.8 vCPU-hours."]}}